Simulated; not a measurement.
{"fragment": "AlF3", "formula": "AlF3", "face": "D0₂₃-ZrAl₃(110)", "about": "Part of a network of reactions for the thermal atomic layer deposition of ZrAl3 on itself. The slab was cut from the crystal at rev-vdW-DF2's lattice (a = 4.007, c = 17.296 Å), and is 8.6 Å thick, with its lowest 57% of atoms held and Al outermost. In rev-vdW-DF2 it had the lowest surface energy of 26 endings of 5 low-index faces that aren't polar, each in its smallest cell, at chemical potentials midway between those of the film's equilibria with its two neighbouring solids. In rev-vdW-DF2's tests of this slab with Cl, CO and an adatom, a finer k-mesh than the energies' moved an energy of adsorption by up to 0.03 eV (1.9%), a wider cell (where the site was the same) by 0.01 eV (0.7%), and more held layers by 0.05 eV (3.6%), where the percentages are of those energies' mean size. The film is taken to be this form of the crystal, though it may grow in another, or be amorphous.", "method": "Plane-wave PAW DFT. rev-vdW-DF2 made the structures and vibrations, from starts that learned potentials proposed, and r²SCAN+rVV10, optB88-vdW and RPBE are single points on those structures. optB88-vdW is close kin to rev-vdW-DF2, so their agreement shows little, and RPBE has no dispersion, so it binds large fragments too weakly. A star marks what is adsorbed. Each fragment is alone in its cell on a clean face, where a film that grows is crowded and rough. Energies are electronic, with no zero-point energy unless they say so. The slab is Al66Zr18, with its lowest 48 atoms held, in a cell of 1.47 nm² by 25 Å, with a dipole correction. Its k-mesh is 2×2 shifted for structures and 3×3 shifted for energies, which are extrapolated from a Gaussian smearing of 0.2 eV. Each energy had a search for lower electronic states. rev-vdW-DF2's also tested for a magnet, and the other methods have spin only where it found one. Free molecules and solids were relaxed in rev-vdW-DF2 too, in cells and meshes of their own, and each method has one cutoff for them and the slab. Atoms count as bonded within 1.22 times the sum of their covalent radii plus 0.1 Å, and hollows of different stacking aren't told apart. Wavenumbers are with the slab held still, so by the reduced mass the stretch of a bond to one of its atoms is too low, by up to about half where that atom is much the lighter.", "search": "The learned potential PET-MAD relaxed 112 starts, which were made by docking it at random sites. It then tried 64 changes to the lowest. Another learned potential relaxed 144 more starts. DFT relaxed 5 of the proposed structures.", "known_errors": ["Against 9 binding energies of H, O and small molecules on Ru, Rh and Ir, derived from measurements, the mean absolute error was 0.33 eV (29% of the mean size) in rev-vdW-DF2, 0.49 (43%) in r²SCAN+rVV10, 0.33 (29%) in optB88-vdW and 0.29 (25%) in RPBE. In rev-vdW-DF2, all of them were too strong. RPBE's error is mostly that of NH₃ and two alkanes, which it binds too weakly or not at all. In rev-vdW-DF2, 7 differences between them of over 0.2 eV (0.61 on average) were 25% off, and 100% had the right sign. So rev-vdW-DF2 missed our pass mark (0.2 eV and 25%, with differences under 50% off and 85% right in sign). Trends between faces are barely tested. No measured case had a halogen, a precursor or a large ligand, or was on Mo or a compound.", "In all 26 whole reactions that were checked against tabulated enthalpies (of metal halides, carbonyls and RuO₄), all four methods put the way from the gaseous precursor to the film too far uphill, by a mean 1.6 to 1.9 eV a molecule (47% to 57% of the mean size). Their spread doesn't show this error, and how it's shared among the steps is unknown.", "A random 75 early fragments were searched again, about three times as hard and from another seed. In rev-vdW-DF2 that found a state over 0.1 eV lower (3% of a mean formation energy) in 6 of them, by at most 0.8 eV. The larger ones among them had had about 50 to 65 starts on PET-MAD, where later ones have 112."], "first_starts_that_became_something_else_on_PET-MAD": {"AlF2* + F*": 4}, "adsorption_energy_eV": {"reaction": "AlF3(g) → AlF3*", "rev-vdW-DF2": -2.29, "r²SCAN+rVV10": -2.56, "optB88-vdW": -2.31, "RPBE": -1.73, "range": "0.83 eV, 37% of their mean size (0.27 eV without RPBE)", "signs": "agree"}, "formation_energy_eV": {"reaction": "Al(solid) + 3 HF(g) → AlF3* + 1.5 H2(g)", "rev-vdW-DF2": -6.01, "r²SCAN+rVV10": -6.35, "optB88-vdW": -6.37, "RPBE": -5.24, "range": "1.13 eV, 19% of their mean size (0.36 eV without RPBE)", "signs": "agree"}, "desorption": {"about": "Whole, by detailed balance with an ideal gas, assuming that every collision sticks with no barrier, on 15 sites a nm². It may react sooner. The adsorbate's atoms vibrate harmonically on a rigid slab, with imaginary modes and those under 50 cm⁻¹ raised to that, which understates the entropy of what is loosely bound.", "°C": [200, 300, 400], "rev-vdW-DF2_zero_point_change_on_adsorbing_eV": 0.01, "free_energy_of_adsorption_at_10_Pa_eV": {"rev-vdW-DF2": [-1.02, -0.77, -0.52], "r²SCAN+rVV10": [-1.29, -1.04, -0.79], "optB88-vdW": [-1.04, -0.79, -0.54], "RPBE": [-0.46, -0.21, 0.04]}, "log10_rate_constant_per_s": {"rev-vdW-DF2": [-7.0, -2.9, 0.0], "r²SCAN+rVV10": [-9.8, -5.2, -2.0], "optB88-vdW": [-7.1, -3.0, -0.1], "RPBE": [-1.0, 2.1, 4.2], "range": [8.8, 7.3, 6.2], "range_without_RPBE": [2.8, 2.3, 2.0]}}, "in_rev-vdW-DF2": {"bonded": "Al to 2 Al and 1 Zr; F to 1 Al (×2)", "bonds_to_the_slab_Å": {"Al1–Al(s)": [2.81, 2.81], "Al1–Zr(s)": [2.88], "F2–Al(s)": [1.88], "F4–Al(s)": [1.88]}, "own_bonds_Å": {"Al1–F2": 1.84, "Al1–F3": 1.67, "Al1–F4": 1.84}, "bader_charge_e": -1.2, "bader_charges_e": {"Al1": 1.59, "F2": -0.96, "F3": -0.88, "F4": -0.96}, "work_function_eV": {"clean": 4.21, "with_it": 4.73}, "d_band_centre_of_the_bonded_atoms_when_clean_eV": 1.24, "largest_move_of_a_slab_atom_Å": 0.17, "wavenumbers_cm-1": "75 92 116 138 188 203 231 322 387 469 472 779", "poses_and_their_eV_above_it_on_the_structures_mesh": [["Al to 2 Al and 1 Zr; F to 1 Al (×2)", 0.0], ["Al to 4 Al and 1 Zr; F to 1 Al (×2)", 0.0], ["Al to 2 Al and 1 Zr; F to 1 Al (×2)", 0.08]], "structure_Å": "Al1 0.00 0.00 1.36; F2 -0.01 -1.82 1.61; F3 -0.68 0.67 2.73; F4 1.82 0.05 1.60; Zr(s) -0.34 0.34 -1.49; Al(s) 2.34 -0.14 -0.20; Al(s) 0.18 -2.33 -0.20"}, "run_times": ["a search for a fragment's poses with the learned potential PET-MAD (88 atoms): 652 s on 16 vCPUs (Intel Xeon).", "relaxations with a learned potential, and not DFT (88 atoms): 18 s on one shared H100.", "rev-vdW-DF2 relaxation of a slab, 6 runs (84 to 88 atoms): 34 to 266 s each on 16 vCPUs (AMD EPYC, Intel Xeon).", "rev-vdW-DF2 single point on a slab, with a search for lower electronic states, 4 runs (84 to 88 atoms): 63 to 438 s each on 16 vCPUs (AMD EPYC, Intel Xeon).", "r²SCAN+rVV10 single point on a slab, with a search for lower electronic states, 2 runs (84 to 88 atoms): 99 to 120 s each on 16 vCPUs (AMD EPYC).", "optB88-vdW single point on a slab, with a search for lower electronic states, 2 runs (84 to 88 atoms): 46 to 56 s each on 16 vCPUs (AMD EPYC).", "RPBE single point on a slab, with a search for lower electronic states, 2 runs (84 to 88 atoms): 31 to 34 s each on 16 vCPUs (AMD EPYC).", "rev-vdW-DF2 force constants of an adsorbate by finite differences in the DFT code (88 atoms): 274 s on 16 vCPUs (AMD EPYC)."]}